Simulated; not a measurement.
{"formula": "BaLaZrN3", "space_group": "P2_1/m", "property": "electric field gradients and quadrupole couplings", "method": {"name": "r²SCAN", "program": "dft", "known_error": "In our tests on 74 crystals, 83 quadrupole couplings of various elements lay typically 10% from the measured ones, and within 25% four times in five, though small ones can be far off."}, "notes": ["The gradients are for atoms at rest. Vzz is the tensor's principal value of largest size. A coupling is the size of eQVzz/h, for the isotope's tabulated quadrupole moment Q (Stone, IAEA, INDC(NDS)-0833, 2021). A site's number counts its element's sites in the structure's order.", "The remaining notes are on the crystal's structure and ground state.", "The gap in r²SCAN is typically 20 to 30% too narrow, by our tests."], "caution": "Some of these results are doubtful; see the notes after them.", "structure": {"cell": {"a": 6.348, "b": 3.802, "c": 9.007, "beta": 102.67}, "sites": [["Ba", "2e", 0.137, 0.25, 0.186], ["La", "2e", 0.7413, 0.25, 0.4581], ["Zr", "2e", 0.3802, 0.25, 0.8538], ["N", "2e", 0.0802, 0.25, 0.6659], ["N", "2e", 0.5469, 0.25, 0.6775], ["N", "2e", 0.6824, 0.25, 0.0534]], "relaxed_in": "r²SCAN", "starting_structure": "a calculated one from the Alexandria database"}, "values": {"sites": {"Ba": {"Vzz_1e21_V_per_m2": 17.6, "asymmetry": 0.86, "isotope": "137Ba", "quadrupole_coupling_size_MHz": 101, "highest_NQR_line_MHz": 56.2}, "La": {"Vzz_1e21_V_per_m2": -15.6, "asymmetry": 0.36, "isotope": "139La", "quadrupole_coupling_size_MHz": 77.8, "highest_NQR_line_MHz": 16.5}, "Zr": {"Vzz_1e21_V_per_m2": 5.04, "asymmetry": 0.7, "isotope": "91Zr", "quadrupole_coupling_size_MHz": 21.4, "highest_NQR_line_MHz": 5.96}, "N1": {"Vzz_1e21_V_per_m2": -1.46, "asymmetry": 0.64, "Vzz_axis": "along its bonds to La and Zr", "isotope": "14N", "quadrupole_coupling_size_MHz": 0.723, "highest_NQR_line_MHz": 0.659}, "N2": {"Vzz_1e21_V_per_m2": -1.89, "asymmetry": 0.23, "Vzz_axis": "towards a neighbouring Zr", "isotope": "14N", "quadrupole_coupling_size_MHz": 0.932, "highest_NQR_line_MHz": 0.751}, "N3": {"Vzz_1e21_V_per_m2": 2.44, "asymmetry": 0.39, "Vzz_axis": "at 63° to its shortest bond (to Zr)", "isotope": "14N", "quadrupole_coupling_size_MHz": 1.2, "highest_NQR_line_MHz": 1.02}}}, "ground_state": {"method": "r²SCAN", "program": "dft", "energy_above_hull_meV_per_atom": 54, "magnetic_order": "none"}, "notes_on_the_results": {"notes": ["By Löwdin's projections, N1's p orbital along the axis of Vzz holds 1.41 electrons, and the two across it 1.38 each on average; N2's p orbital along the axis of Vzz holds 1.40 electrons, and the two across it 1.38 each on average; N3's p orbital along the axis of Vzz holds 1.38 electrons, and the two across it 1.43 each on average. These counts move charge from anions to cations, so they compare only between sites with like neighbours, and to about 0.03 electron. In our tests an imbalance of under 0.2 electron followed the gradient poorly.", "Where the asymmetry is near 1, Vzz's sign and axis say little."]}, "run_times": {"this_property": ["r²SCAN single point with electric field gradients (12 atoms, 168 k-points): 14 s on 4 vCPUs (AMD EPYC).", "r²SCAN single point (12 atoms, 168 k-points): 22 s on 4 vCPUs (AMD EPYC).", "Together these used 2.4 vCPU-minutes."]}}